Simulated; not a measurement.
{"formula": "MnP4O11", "space_group": "P2_1/c", "property": "magnetic ground state among collinear orders", "method": {"name": "r²SCAN+U (U = 1.7 eV on Mn)", "program": "dft", "known_error": "On oxides and halides with a U in our tests, it told rightly whether a magnet has a net moment or is an antiferromagnet in 158 of 184, missed measured ordered moments by 0.3 μB on average, and gave an order to 10 of 11 that really have none. Its competing phases and elements may have used one too. Put on one zero, their energies agreed within 0.13 meV per atom in nine of ten, but about one magnetic run in fifty ended in another state."}, "notes": ["The moments are spins alone, and a site's is that within a sphere whose radius is about 0.4 of its atom's shortest bond.", "In our tests on oxides of divalent Mn or Ni, the gap in r²SCAN with a U was mostly too narrow, by up to 1.8 eV."], "caution": "Some of these results are doubtful; see the notes after them.", "values": {"magnetic_order": "ferromagnetic", "kind_of_order_is_decided_in_this_method": false, "net_moment_μB_per_formula_unit": 5.0, "magnetisation_T": 0.27, "site_moments_μB": {"Mn": 4.28}, "list_of_orders": [{"order": "spins opposed in none of the Mn–Mn pairs at 5.46 Å, all at 5.50 Å and none at 7.22 Å", "energy_meV_per_magnetic_atom": -0.7}, {"order": "spins opposed in all of the Mn–Mn pairs at 5.46 Å, all at 5.50 Å and none at 7.22 Å", "energy_meV_per_magnetic_atom": -0.6}, {"order": "spins opposed in none of the Mn–Mn pairs at 5.46 Å, all at 5.50 Å and all at 7.22 Å", "energy_meV_per_magnetic_atom": -0.6}, {"order": "spins opposed in all of the Mn–Mn pairs at 5.46 Å, all at 5.50 Å and all at 7.22 Å", "energy_meV_per_magnetic_atom": -0.6}, {"order": "parallel spins", "energy_meV_per_magnetic_atom": 0}]}, "structure": {"cell": {"a": 5.497, "b": 22.481, "c": 7.554, "beta": 109.76}, "sites": [["Mn", "4e", 0.003, 0.1133, 0.3707], ["P", "4e", 0.312, 0.0721, 0.8178], ["P", "4e", 0.3346, 0.679, 0.5546], ["P", "4e", 0.4003, 0.6962, 0.9634], ["P", "4e", 0.4033, 0.0335, 0.2057], ["O", "4e", 0.0857, 0.0745, 0.6475], ["O", "4e", 0.1047, 0.656, 0.4088], ["O", "4e", 0.1927, 0.6835, 0.0402], ["O", "4e", 0.2253, 0.0427, 0.3106], ["O", "4e", 0.2384, 0.0458, 0.9841], ["O", "4e", 0.2717, 0.6956, 0.7348], ["O", "4e", 0.3432, 0.5629, 0.2504], ["O", "4e", 0.3545, 0.1633, 0.4829], ["O", "4e", 0.4236, 0.1362, 0.8844], ["O", "4e", 0.4439, 0.5383, 0.6943], ["O", "4e", 0.4706, 0.7335, 0.4979]], "relaxed_in": "r²SCAN+U (U = 1.7 eV on Mn)", "starting_structure": "a calculated one from the Materials Project"}, "ground_state": {"method": "r²SCAN+U", "program": "dft", "energy_above_hull_meV_per_atom": 0}, "notes_on_the_results": {"notes": ["By their coarse meshes of k-points, the list's energies can be several meV off.", "The lowest orders that were compared lie within 1 meV per magnetic atom of each other, so in this method the crystal would order only below about 10 K, if at all, unless other pairs of spins couple more strongly.", "The magnetic order is undecided, since the lowest states are too close to rank with confidence. One of them has opposed spins and no net moment, and the values are for another.", "No state is clearly lower than this one, of those found from 13 collinear starts. The list's distances and energies, per Mn, are from rougher runs with fewer k-points, on the structure relaxed from parallel spins. With the full k-points, and relaxed only where that promised a gain, the best other state lies 0.7 meV per Mn lower. That is so slight that parallel spins are shown by convention. The gap depends on the order: in r²SCAN+U and on the same k-points, another state, with opposed spins and no net moment, has a gap that is 0.10 eV wider. The list leaves out further states, from −0.6 up."]}}